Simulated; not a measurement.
{"formula": "VNiPt", "space_group": "Pmmm", "property": "magnetocrystalline anisotropy and orbital moments", "method": {"name": "r²SCAN with spin–orbit coupling, in the projected form, by second variation, summed by tetrahedra", "program": "dft", "known_error": "On 20 ferromagnetic metals in our tests, given their measured structures and orders, it had the measured easy direction for 16 and the anisotropy constant within a factor of two for 10, but another order can reverse its sign. r²SCAN has no unique form for spins that can tilt. On 60 random magnets with small cells, in the DFT code but with smearing, older PAW data and coarser k-meshes, the spin–orbit part in its multicollinear form, which we trust less, differed from the projected form's by a median of 21%, and had the other sign for 6. In the projected form, second variation came within 10% of self-consistent runs for 56 of the 58 of those that had both."}, "notes": ["With so heavy an element, second variation can be a third off a self-consistent result.", "The anisotropy is for 0 K, and includes the dipolar energy. We haven't tested the orbital moments against measurements.", "An element's sites are numbered as they come in the structure."], "caution": "The crystal's structure or ground state is in some doubt; see the notes after the results.", "structure": {"cell": {"a": 2.676, "b": 3.591, "c": 8.024}, "sites": [["V", "1a", 0, 0, 0], ["V", "1h", 0.5, 0.5, 0.5], ["Ni", "2q", 0, 0, 0.3479], ["Pt", "2t", 0.5, 0.5, 0.1749]], "relaxed_in": "r²SCAN", "starting_structure": "a calculated one from the Open Quantum Materials Database"}, "values": {"anisotropy_constant_MJ_per_m3": 0.096, "anisotropy_energy_meV_per_magnetic_atom": 0.046, "easy_axis": "c", "hard_axis": "a", "direction_is_clear_of_the_k_point_error": false, "orbital_moments_μB": {"spins along c": {"V1": 0.006, "V2": 0.006, "Ni": 0.007}, "spins along b": {"V1": 0.001, "V2": 0.001, "Ni": 0.005}}}, "ground_state": {"method": "r²SCAN", "program": "dft", "energy_above_hull_meV_per_atom": 39, "magnetic_order": "ferromagnetic", "kind_of_order_is_decided_in_this_method": false}, "notes_on_the_results": {"notes": ["Spin–orbit coupling is added to the collinear state by second variation. In r²SCAN the spin moments within atomic spheres are V1 −0.16, V2 0.33, Ni 0.07 μB.", "The easiest direction comes out as c. Spins along b cost 0.046 meV per magnetic atom more, and along a, the hardest, 0.130. The barrier between the first two is K = 0.096 MJ/m³, to within about 0.054 from the k-points and how they are summed. K is too near its error, so which direction is easier isn't settled.", "In meV per magnetic atom, the energy along b less that along c is made of +0.043 from spin–orbit coupling in second variation with smearing, +0.006 from removing the smearing and −0.002 from the dipolar fields between the atoms (without a sample's shape). Half the change in each element's spin–orbit energy is V −0.006, Ni +0.017, Pt +0.026. That splits what two elements cause together equally between them, and would add up to the first part if second order were exact.", "Orbital moments are means over a site's atoms, projected on orthogonalised (Löwdin) atomic orbitals, in second variation, and positive where parallel to the atom's spin.", "The dipolar part is summed over the spin density of the run without spin–orbit coupling. It leaves out each atom's field on itself, taking an atom to be all the points that lie nearest to it.", "In its projected form, r²SCAN sees the spin density only along the direction that is being tested, so a tilt of the spins away from that direction has no exchange field.", "The finest k-mesh has 15,552 points. The directions' energies are summed on it by tetrahedra, which have no smearing but converge more slowly with the k-mesh. The density, the spin and orbital moments and the elements' shares have a Gaussian smearing of 0.1 eV. The PAW data and the cutoff, of 627 eV, are the defaults of the DFT code.", "The remaining notes are on the crystal's structure and ground state.", "Another structure of this formula, one from OQMD in space group Imm2, lies 11 meV per atom below the crystal.", "The magnetic order is undecided, since the lowest states are too close to rank with confidence. DFT often gives a metal weak moments that the real one lacks, so this one's may not be real."]}, "run_times": {"this_property": ["r²SCAN single point (6 atoms, 576 k-points, spin-polarised): 42 s on 4 vCPUs (Intel Xeon).", "NumPy and SciPy, dipolar sum over the spin density: 4 s on 4 vCPUs (Intel Xeon).", "r²SCAN single point with force-theorem magnetic anisotropy, continued from the converged state, 2 runs (6 atoms, 576 k-points, spin-polarised): 4.2 min (4,608-point k-mesh for the non-self-consistent bands) and 11 min (15,552-point k-mesh for the non-self-consistent bands) on 4 vCPUs (Intel Xeon).", "Together these used 62 vCPU-minutes."]}}